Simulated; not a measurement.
{"material": "amorphous Zr₀.₆Ta₀.₄O₂.₂ on GaN", "family": "amorphous insulators on GaN and silicon carbide", "design": {"channel": "GaN", "host": "Zr", "guest": "Ta", "share": 0.4, "nitrogen": 0}, "what": "one periodic stack of amorphous Zr₀.₆Ta₀.₄O₂.₂ and GaN(0001), with two interfaces", "formula": "Ga120Ta12Zr18H18N120O75", "method": "Quenched from the melt with the learned potential PET-MAD, and partly relaxed in r²SCAN with the channel's inner planes held. The barriers use this stack's line-up, HSE06 edges for the channel, and dielectric-dependent PBE0 edges for the vibrating glass. The channel is two mirrored halves, whose backs are capped with hydrogen and face each other across a gap.", "check_against_measurements": {"summary": "Barriers for holes were compared with 18 photoemission values from three groups, mostly of simple oxides on GaN. A change of insulator within one group's values was 0.63 eV off, against 1.03 eV for predicting no change, but among the metal oxides alone it was hardly better than predicting no change. Barriers for electrons failed the same check (1.6 eV off, no better than no change), and oxynitrides, the interface's own dipole and the other properties are unchecked.", "properties": {"barrier for holes": {"bar": "missed, with an error in a change of 0.63 eV, where 0.5 was allowed and predicting no change gives 1.03", "least_change_taken_as_resolved": "0.65 eV"}}, "failed": {"barrier for electrons": "an error in a change of 1.63 eV, against a bar of 0.50 and 1.60 for predicting no change"}}, "known_limit": "Against 12 measured cases on GaN and SiC, ten of this method's conduction edges were within about 0.8 eV, as often high as low. MgO's was about 3 eV too low, and that of an oxide of Al and Ti 1.5 eV too high. So a change in the barrier for electrons between insulators was no better than predicting none.", "caveats": ["By our own rule, a cell is partly crystallised if its cations' strongest Bragg peak is over half a perfect crystal's. Glassy ones have 0.15 to 0.4 of it, and some lie between.", "The hybrid's gaps of these glasses can miss those of real films by about 2 eV either way. Silica's is 9.9 eV against a measured 8.9 (Afanas'ev and Stesmans, 2000), and MgO's barriers on GaN are 2.3 eV for holes and 0.1 for electrons, against a measured 1.2 and 2.8 (Supardan and colleagues, 2019)."], "against_photoemission": "This very pair wasn't compared. In the check's ZrO₂ on GaN, the insulator's conduction edge over the channel's valence edge is 0.32 eV below one group's measured value, and the barrier for holes is 0.75 eV above one group's measured value. This design may miss by another amount.", "quench_ps": 13.8, "partly_crystallised": false, "strongest_bragg_peak_of_the_cations": 0.292, "barriers_ev": {"electrons": 1.082, "holes": 1.251}, "r2scan_gap_at_one_k_point_ev": 2.328, "largest_force_left_ev_angstrom": 0.052, "structure_from_learned_potential": {"lattice_angstrom": [[9.567, 5.524, 0.0], [-9.567, 5.524, 0.0], [0.0, 0.0, 44.535]], "sites_fractional": [["Ga", 0.9991, 0.4986, 0.6307], ["Ga", 0.1664, 0.8332, 0.6269], ["Ga", 0.998, 0.0001, 0.6309], ["Ga", 0.1654, 0.3318, 0.6308], ["Ga", 0.3336, 0.6673, 0.6285], ["Ga", 0.3355, 0.1683, 0.6297], ["Ga", 0.4975, 0.4984, 0.6296], ["Ga", 0.6677, 0.8323, 0.6306], ["Ga", 0.5023, 0.0024, 0.6282], ["Ga", 0.6681, 0.3335, 0.6295], ["Ga", 0.8338, 0.6683, 0.6309], ["Ga", 0.8349, 0.1666, 0.6295], ["N", 0.1654, 0.6641, 0.6152], ["N", 0.3339, 0.0011, 0.615], ["N", 0.1667, 0.1648, 0.616], ["N", 0.3312, 0.5, 0.6153], ["N", 0.502, 0.8346, 0.6155], ["N", 0.5022, 0.3347, 0.6153], ["N", 0.6665, 0.6648, 0.616], ["N", 0.831, 0.9987, 0.6154], ["N", 0.6676, 0.1674, 0.6149], ["N", 0.8337, 0.5012, 0.6162], ["N", 0.9997, 0.8338, 0.6153], ["N", 0.0018, 0.3351, 0.6155], ["Ga", 0.1661, 0.6654, 0.5714], ["Ga", 0.3336, 0.0008, 0.5713], ["Ga", 0.1664, 0.1662, 0.5722], ["Ga", 0.3327, 0.4995, 0.5717], ["Ga", 0.5009, 0.8335, 0.5716], ["Ga", 0.5005, 0.3337, 0.5717], ["Ga", 0.6669, 0.6664, 0.5721], ["Ga", 0.8329, 0.9997, 0.5719], ["Ga", 0.6673, 0.1671, 0.5714], ["Ga", 0.8335, 0.5005, 0.5721], ["Ga", 0.9993, 0.8336, 0.5717], ["Ga", 0.0007, 0.3339, 0.572], ["N", 0.0, 0.5, 0.5573], ["N", 0.1667, 0.8333, 0.5573], ["N", 0.0, 0.0, 0.5573], ["N", 0.1667, 0.3333, 0.5573], ["N", 0.3333, 0.6667, 0.5573], ["N", 0.3333, 0.1667, 0.5573], ["N", 0.5, 0.5, 0.5573], ["N", 0.6667, 0.8333, 0.5573], ["N", 0.5, 0.0, 0.5573], ["N", 0.6667, 0.3333, 0.5573], ["N", 0.8333, 0.6667, 0.5573], ["N", 0.8333, 0.1667, 0.5573], ["Ga", 0.0, 0.5, 0.5134], ["Ga", 0.1667, 0.8333, 0.5134], ["Ga", 0.0, 0.0, 0.5134], ["Ga", 0.1667, 0.3333, 0.5134], ["Ga", 0.3333, 0.6667, 0.5134], ["Ga", 0.3333, 0.1667, 0.5134], ["Ga", 0.5, 0.5, 0.5134], ["Ga", 0.6667, 0.8333, 0.5134], ["Ga", 0.5, 0.0, 0.5134], ["Ga", 0.6667, 0.3333, 0.5134], ["Ga", 0.8333, 0.6667, 0.5134], ["Ga", 0.8333, 0.1667, 0.5134], ["N", 0.1667, 0.6667, 0.499], ["N", 0.3333, 1.0, 0.499], ["N", 0.1667, 0.1667, 0.499], ["N", 0.3333, 0.5, 0.499], ["N", 0.5, 0.8333, 0.499], ["N", 0.5, 0.3333, 0.499], ["N", 0.6667, 0.6667, 0.499], ["N", 0.8333, 1.0, 0.499], ["N", 0.6667, 0.1667, 0.499], ["N", 0.8333, 0.5, 0.499], ["N", 0.0, 0.8333, 0.499], ["N", 1.0, 0.3333, 0.499], ["Ga", 0.1667, 0.6667, 0.4551], ["Ga", 0.3333, 1.0, 0.4551], ["Ga", 0.1667, 0.1667, 0.4551], ["Ga", 0.3333, 0.5, 0.4551], ["Ga", 0.5, 0.8333, 0.4551], ["Ga", 0.5, 0.3333, 0.4551], ["Ga", 0.6667, 0.6667, 0.4551], ["Ga", 0.8333, 1.0, 0.4551], ["Ga", 0.6667, 0.1667, 0.4551], ["Ga", 0.8333, 0.5, 0.4551], ["Ga", 0.0, 0.8333, 0.4551], ["Ga", 1.0, 0.3333, 0.4551], ["N", 0.0, 0.5, 0.4407], ["N", 0.1667, 0.8333, 0.4407], ["N", 0.0, 0.0, 0.4407], ["N", 0.1667, 0.3333, 0.4407], ["N", 0.3333, 0.6667, 0.4407], ["N", 0.3333, 0.1667, 0.4407], ["N", 0.5, 0.5, 0.4407], ["N", 0.6667, 0.8333, 0.4407], ["N", 0.5, 0.0, 0.4407], ["N", 0.6667, 0.3333, 0.4407], ["N", 0.8333, 0.6667, 0.4407], ["N", 0.8333, 0.1667, 0.4407], ["Ga", 0.0, 0.5, 0.3967], ["Ga", 0.1667, 0.8333, 0.3967], ["Ga", 0.0, 0.0, 0.3967], ["Ga", 0.1667, 0.3333, 0.3967], ["Ga", 0.3333, 0.6667, 0.3967], ["Ga", 0.3333, 0.1667, 0.3967], ["Ga", 0.5, 0.5, 0.3967], ["Ga", 0.6667, 0.8333, 0.3967], ["Ga", 0.5, 0.0, 0.3967], ["Ga", 0.6667, 0.3333, 0.3967], ["Ga", 0.8333, 0.6667, 0.3967], ["Ga", 0.8333, 0.1667, 0.3967], ["N", 0.1667, 0.6667, 0.3824], ["N", 0.3333, 1.0, 0.3824], ["N", 0.1667, 0.1667, 0.3824], ["N", 0.3333, 0.5, 0.3824], ["N", 0.5, 0.8333, 0.3824], ["N", 0.5, 0.3333, 0.3824], ["N", 0.6667, 0.6667, 0.3824], ["N", 0.8333, 1.0, 0.3824], ["N", 0.6667, 0.1667, 0.3824], ["N", 0.8333, 0.5, 0.3824], ["N", 0.0, 0.8333, 0.3824], ["N", 1.0, 0.3333, 0.3824], ["H", 0.3333, 1.0, 0.3595], ["H", 0.1667, 0.1667, 0.3595], ["H", 0.3333, 0.5, 0.3595], ["H", 0.5, 0.8333, 0.3595], ["H", 0.6667, 0.6667, 0.3595], ["H", 0.6667, 0.1667, 0.3595], ["H", 0.8333, 0.5, 0.3595], ["H", 0.0, 0.8333, 0.3595], ["H", 1.0, 0.3333, 0.3595], ["Ga", 0.005, 0.5008, 0.9985], ["Ga", 0.172, 0.8367, 0.9975], ["Ga", 0.0009, 0.999, 0.0038], ["Ga", 0.1689, 0.3347, 0.9991], ["Ga", 0.3367, 0.6691, 0.9994], ["Ga", 0.3311, 0.1683, 0.9991], ["Ga", 0.5074, 0.5007, 0.0017], ["Ga", 0.6684, 0.836, 0.002], ["Ga", 0.5018, 0.0062, 0.9999], ["Ga", 0.6732, 0.3366, 0.9993], ["Ga", 0.8381, 0.6678, 0.9992], ["Ga", 0.8347, 0.1659, 0.0014], ["N", 0.17, 0.6691, 0.0131], ["N", 0.3342, 0.0041, 0.014], ["N", 0.1686, 0.1702, 0.015], ["N", 0.3367, 0.5008, 0.0138], ["N", 0.4991, 0.8377, 0.0143], ["N", 0.5024, 0.3307, 0.0133], ["N", 0.6731, 0.6694, 0.0153], ["N", 0.8345, 0.0006, 0.0157], ["N", 0.669, 0.1694, 0.015], ["N", 0.8385, 0.5006, 0.0142], ["N", 0.0052, 0.8331, 0.0142], ["N", 0.003, 0.3342, 0.0138], ["Ga", 0.167, 0.6673, 0.0574], ["Ga", 0.3331, 0.0003, 0.0578], ["Ga", 0.1679, 0.1681, 0.0586], ["Ga", 0.3335, 0.5, 0.0579], ["Ga", 0.4992, 0.834, 0.0582], ["Ga", 0.5004, 0.3322, 0.0579], ["Ga", 0.6683, 0.6671, 0.0586], ["Ga", 0.8331, 0.0002, 0.0591], ["Ga", 0.6666, 0.1671, 0.0583], ["Ga", 0.8342, 0.4999, 0.0578], ["Ga", 0.001, 0.8322, 0.0581], ["Ga", 0.0007, 0.3339, 0.0579], ["N", 0.0, 0.5, 0.0727], ["N", 0.1667, 0.8333, 0.0727], ["N", 0.0, 0.0, 0.0727], ["N", 0.1667, 0.3333, 0.0727], ["N", 0.3333, 0.6667, 0.0727], ["N", 0.3333, 0.1667, 0.0727], ["N", 0.5, 0.5, 0.0727], ["N", 0.6667, 0.8333, 0.0727], ["N", 0.5, 0.0, 0.0727], ["N", 0.6667, 0.3333, 0.0727], ["N", 0.8333, 0.6667, 0.0727], ["N", 0.8333, 0.1667, 0.0727], ["Ga", 0.0, 0.5, 0.1166], ["Ga", 0.1667, 0.8333, 0.1166], ["Ga", 0.0, 0.0, 0.1166], ["Ga", 0.1667, 0.3333, 0.1166], ["Ga", 0.3333, 0.6667, 0.1166], ["Ga", 0.3333, 0.1667, 0.1166], ["Ga", 0.5, 0.5, 0.1166], ["Ga", 0.6667, 0.8333, 0.1166], ["Ga", 0.5, 0.0, 0.1166], ["Ga", 0.6667, 0.3333, 0.1166], ["Ga", 0.8333, 0.6667, 0.1166], ["Ga", 0.8333, 0.1667, 0.1166], ["N", 0.1667, 0.6667, 0.131], ["N", 0.3333, 1.0, 0.131], ["N", 0.1667, 0.1667, 0.131], ["N", 0.3333, 0.5, 0.131], ["N", 0.5, 0.8333, 0.131], ["N", 0.5, 0.3333, 0.131], ["N", 0.6667, 0.6667, 0.131], ["N", 0.8333, 1.0, 0.131], ["N", 0.6667, 0.1667, 0.131], ["N", 0.8333, 0.5, 0.131], ["N", 0.0, 0.8333, 0.131], ["N", 1.0, 0.3333, 0.131], ["Ga", 0.1667, 0.6667, 0.175], ["Ga", 0.3333, 1.0, 0.175], ["Ga", 0.1667, 0.1667, 0.175], ["Ga", 0.3333, 0.5, 0.175], ["Ga", 0.5, 0.8333, 0.175], ["Ga", 0.5, 0.3333, 0.175], ["Ga", 0.6667, 0.6667, 0.175], ["Ga", 0.8333, 1.0, 0.175], ["Ga", 0.6667, 0.1667, 0.175], ["Ga", 0.8333, 0.5, 0.175], ["Ga", 0.0, 0.8333, 0.175], ["Ga", 1.0, 0.3333, 0.175], ["N", 0.0, 0.5, 0.1893], ["N", 0.1667, 0.8333, 0.1893], ["N", 0.0, 0.0, 0.1893], ["N", 0.1667, 0.3333, 0.1893], ["N", 0.3333, 0.6667, 0.1893], ["N", 0.3333, 0.1667, 0.1893], ["N", 0.5, 0.5, 0.1893], ["N", 0.6667, 0.8333, 0.1893], ["N", 0.5, 0.0, 0.1893], ["N", 0.6667, 0.3333, 0.1893], ["N", 0.8333, 0.6667, 0.1893], ["N", 0.8333, 0.1667, 0.1893], ["Ga", 0.0, 0.5, 0.2333], ["Ga", 0.1667, 0.8333, 0.2333], ["Ga", 0.0, 0.0, 0.2333], ["Ga", 0.1667, 0.3333, 0.2333], ["Ga", 0.3333, 0.6667, 0.2333], ["Ga", 0.3333, 0.1667, 0.2333], ["Ga", 0.5, 0.5, 0.2333], ["Ga", 0.6667, 0.8333, 0.2333], ["Ga", 0.5, 0.0, 0.2333], ["Ga", 0.6667, 0.3333, 0.2333], ["Ga", 0.8333, 0.6667, 0.2333], ["Ga", 0.8333, 0.1667, 0.2333], ["N", 0.1667, 0.6667, 0.2476], ["N", 0.3333, 1.0, 0.2476], ["N", 0.1667, 0.1667, 0.2476], ["N", 0.3333, 0.5, 0.2476], ["N", 0.5, 0.8333, 0.2476], ["N", 0.5, 0.3333, 0.2476], ["N", 0.6667, 0.6667, 0.2476], ["N", 0.8333, 1.0, 0.2476], ["N", 0.6667, 0.1667, 0.2476], ["N", 0.8333, 0.5, 0.2476], ["N", 0.0, 0.8333, 0.2476], ["N", 1.0, 0.3333, 0.2476], ["H", 0.3333, 1.0, 0.2705], ["H", 0.1667, 0.1667, 0.2705], ["H", 0.3333, 0.5, 0.2705], ["H", 0.5, 0.8333, 0.2705], ["H", 0.6667, 0.6667, 0.2705], ["H", 0.6667, 0.1667, 0.2705], ["H", 0.8333, 0.5, 0.2705], ["H", 0.0, 0.8333, 0.2705], ["H", 1.0, 0.3333, 0.2705], ["Ta", 0.5515, 0.0364, 0.8728], ["O", 0.1765, 0.8137, 0.6688], ["O", 0.7421, 0.154, 0.8516], ["O", 0.369, 0.1916, 0.671], ["O", 0.2544, 0.9358, 0.8339], ["Ta", 0.4088, 0.834, 0.7647], ["O", 0.1694, 0.0303, 0.7876], ["O", 0.2167, 0.8661, 0.957], ["O", 0.4822, 0.5602, 0.7865], ["Zr", 0.8579, 0.3183, 0.6992], ["O", 0.3326, 0.9179, 0.8905], ["O", 0.4585, 0.3191, 0.7881], ["O", 0.0704, 0.7686, 0.7751], ["O", 0.5109, 0.1226, 0.8402], ["Zr", 0.1576, 0.513, 0.8154], ["O", 0.1599, 0.3195, 0.9565], ["O", 0.2025, 0.359, 0.799], ["O", 0.1677, 0.0463, 0.9069], ["O", 0.4962, 0.3172, 0.7217], ["O", 0.9868, 0.363, 0.8413], ["O", 0.3612, 0.9741, 0.7733], ["O", 0.4657, 0.4913, 0.6704], ["O", 0.6697, 0.3144, 0.6714], ["Zr", 0.0018, 0.6773, 0.6973], ["O", 0.5269, 0.1447, 0.9061], ["O", 0.1373, 0.6731, 0.8351], ["O", 0.3702, 0.528, 0.9109], ["O", 0.6365, 0.8157, 0.962], ["Zr", 0.7856, 0.1063, 0.7569], ["Ta", 0.3378, 0.8459, 0.6931], ["Zr", 0.1823, 0.961, 0.7435], ["Zr", 0.1805, 0.523, 0.925], ["O", 0.5451, 0.53, 0.8478], ["Zr", 0.7603, 0.6055, 0.855], ["O", 0.7142, 0.2111, 0.7875], ["Zr", 0.3813, 0.1212, 0.8096], ["O", 0.5091, 0.0542, 0.9588], ["O", 0.1938, 0.1299, 0.7269], ["Ta", 0.3985, 0.4243, 0.8169], ["O", 0.0951, 0.3547, 0.9006], ["Ta", 0.1119, 0.1439, 0.9364], ["O", 0.4825, 0.0061, 0.6702], ["Ta", 0.9104, 0.5799, 0.7726], ["O", 0.2958, 0.1625, 0.9566], ["O", 0.5875, 0.92, 0.776], ["Ta", 0.6894, 0.1783, 0.9353], ["O", 0.6476, 0.6601, 0.7237], ["Ta", 0.0757, 0.8335, 0.8171], ["O", 0.6621, 0.1787, 0.7213], ["Zr", 0.3303, 0.0239, 0.9314], ["Zr", 0.9736, 0.9524, 0.8745], ["O", 0.0659, 0.6328, 0.9069], ["O", 0.2749, 0.6516, 0.8849], ["O", 0.9897, 0.8315, 0.7228], ["O", 0.7266, 0.5252, 0.7686], ["Ta", 0.8008, 0.3028, 0.8224], ["Zr", 0.4629, 0.656, 0.8737], ["O", 0.8909, 0.66, 0.815], ["Zr", 0.079, 0.1467, 0.811], ["O", 0.6988, 0.0595, 0.9024], ["O", 0.986, 0.505, 0.6729], ["Ta", 0.1787, 0.7512, 0.8754], ["Zr", 0.8346, 0.8608, 0.701], ["O", 0.844, 0.1884, 0.6696], ["O", 0.365, 0.0175, 0.7159], ["O", 0.855, 0.6845, 0.6725], ["O", 0.8602, 0.6534, 0.9591], ["O", 0.3457, 0.647, 0.9573], ["O", 0.5361, 0.5127, 0.9605], ["O", 0.3733, 0.4735, 0.7256], ["O", 0.3225, 0.5331, 0.8392], ["O", 0.9202, 0.1222, 0.7884], ["O", 0.6136, 0.7228, 0.9049], ["O", 0.9524, 0.0774, 0.9086], ["O", 0.171, 0.3169, 0.6713], ["O", 0.4422, 0.796, 0.7232], ["O", 0.2953, 0.2263, 0.8321], ["O", 0.288, 0.6705, 0.7849], ["O", 0.3528, 0.6999, 0.6707], ["O", 0.9656, 0.9808, 0.6707], ["Zr", 0.9138, 0.2183, 0.8833], ["O", 0.0269, 0.7928, 0.8655], ["O", 0.707, 0.3452, 0.957], ["Zr", 0.4927, 0.6459, 0.6976], ["O", 0.9565, 0.4587, 0.7923], ["O", 0.9937, 0.9399, 0.8269], ["O", 0.9194, 0.5327, 0.7312], ["Ta", 0.5195, 0.6508, 0.9411], ["Zr", 0.8683, 0.5237, 0.9314], ["O", 0.7914, 0.7995, 0.8641], ["O", 0.8042, 0.1474, 0.9606], ["O", 0.7954, 0.9704, 0.7292], ["Zr", 0.5398, 0.4847, 0.7523], ["O", 0.5109, 0.8568, 0.8612], ["O", 0.833, 0.3254, 0.9097], ["O", 0.6562, 0.8004, 0.672], ["O", 0.0266, 0.5007, 0.9568], ["O", 0.0031, 0.1334, 0.8536], ["Ta", 0.5231, 0.1905, 0.6986], ["O", 0.9297, 0.2705, 0.7338], ["Zr", 0.293, 0.2953, 0.699], ["O", 0.7828, 0.5516, 0.8943], ["O", 0.005, 0.0089, 0.9624], ["O", 0.7311, 0.4111, 0.8352], ["O", 0.1942, 0.7702, 0.7239]]}, "structure_after_r2scan": {"lattice_angstrom": [[9.567, 5.524, 0.0], [-9.567, 5.524, 0.0], [0.0, 0.0, 44.535]], "sites_fractional": [["Ga", 0.998, 0.4977, 0.6312], ["Ga", 0.1647, 0.8318, 0.6272], ["Ga", 0.9969, 0.9993, 0.6314], ["Ga", 0.1643, 0.3313, 0.6309], ["Ga", 0.3325, 0.6664, 0.6283], ["Ga", 0.3342, 0.1673, 0.6297], ["Ga", 0.4963, 0.4975, 0.6299], ["Ga", 0.6664, 0.8312, 0.6308], ["Ga", 0.5013, 0.0013, 0.6283], ["Ga", 0.6671, 0.3327, 0.6299], ["Ga", 0.8327, 0.6671, 0.6313], ["Ga", 0.8336, 0.1656, 0.6299], ["N", 0.164, 0.6632, 0.6153], ["N", 0.3325, 0.9998, 0.6152], ["N", 0.1657, 0.1643, 0.6162], ["N", 0.3304, 0.4992, 0.6153], ["N", 0.5013, 0.834, 0.6155], ["N", 0.5013, 0.3338, 0.6156], ["N", 0.6657, 0.6641, 0.6162], ["N", 0.8302, 0.9979, 0.6157], ["N", 0.6667, 0.1668, 0.6152], ["N", 0.8329, 0.5004, 0.6164], ["N", 0.9986, 0.833, 0.6157], ["N", 0.0002, 0.3343, 0.6159], ["Ga", 0.1658, 0.6652, 0.5715], ["Ga", 0.3334, 0.0006, 0.5714], ["Ga", 0.1661, 0.1661, 0.5723], ["Ga", 0.3326, 0.4993, 0.5717], ["Ga", 0.501, 0.8336, 0.5716], ["Ga", 0.5005, 0.3337, 0.5718], ["Ga", 0.6668, 0.6663, 0.5722], ["Ga", 0.8329, 0.9997, 0.5721], ["Ga", 0.6672, 0.167, 0.5716], ["Ga", 0.8335, 0.5004, 0.5723], ["Ga", 0.999, 0.8335, 0.5719], ["Ga", 0.0005, 0.3339, 0.5721], ["N", 0.0, 0.5, 0.5573], ["N", 0.1667, 0.8333, 0.5573], ["N", 0.0, 0.0, 0.5573], ["N", 0.1667, 0.3333, 0.5573], ["N", 0.3333, 0.6667, 0.5573], ["N", 0.3333, 0.1667, 0.5573], ["N", 0.5, 0.5, 0.5573], ["N", 0.6667, 0.8333, 0.5573], ["N", 0.5, 0.0, 0.5573], ["N", 0.6667, 0.3333, 0.5573], ["N", 0.8333, 0.6667, 0.5573], ["N", 0.8333, 0.1667, 0.5573], ["Ga", 0.0, 0.5, 0.5134], ["Ga", 0.1667, 0.8333, 0.5134], ["Ga", 0.0, 0.0, 0.5134], ["Ga", 0.1667, 0.3333, 0.5134], ["Ga", 0.3333, 0.6667, 0.5134], ["Ga", 0.3333, 0.1667, 0.5134], ["Ga", 0.5, 0.5, 0.5134], ["Ga", 0.6667, 0.8333, 0.5134], ["Ga", 0.5, 0.0, 0.5134], ["Ga", 0.6667, 0.3333, 0.5134], ["Ga", 0.8333, 0.6667, 0.5134], ["Ga", 0.8333, 0.1667, 0.5134], ["N", 0.1667, 0.6667, 0.499], ["N", 0.3333, 1.0, 0.499], ["N", 0.1667, 0.1667, 0.499], ["N", 0.3333, 0.5, 0.499], ["N", 0.5, 0.8333, 0.499], ["N", 0.5, 0.3333, 0.499], ["N", 0.6667, 0.6667, 0.499], ["N", 0.8333, 1.0, 0.499], ["N", 0.6667, 0.1667, 0.499], ["N", 0.8333, 0.5, 0.499], ["N", 0.0, 0.8333, 0.499], ["N", 1.0, 0.3333, 0.499], ["Ga", 0.1667, 0.6667, 0.4551], ["Ga", 0.3333, 1.0, 0.4551], ["Ga", 0.1667, 0.1667, 0.4551], ["Ga", 0.3333, 0.5, 0.4551], ["Ga", 0.5, 0.8333, 0.4551], ["Ga", 0.5, 0.3333, 0.4551], ["Ga", 0.6667, 0.6667, 0.4551], ["Ga", 0.8333, 1.0, 0.4551], ["Ga", 0.6667, 0.1667, 0.4551], ["Ga", 0.8333, 0.5, 0.4551], ["Ga", 0.0, 0.8333, 0.4551], ["Ga", 1.0, 0.3333, 0.4551], ["N", 0.0, 0.5, 0.4407], ["N", 0.1667, 0.8333, 0.4407], ["N", 0.0, 0.0, 0.4407], ["N", 0.1667, 0.3333, 0.4407], ["N", 0.3333, 0.6667, 0.4407], ["N", 0.3333, 0.1667, 0.4407], ["N", 0.5, 0.5, 0.4407], ["N", 0.6667, 0.8333, 0.4407], ["N", 0.5, 0.0, 0.4407], ["N", 0.6667, 0.3333, 0.4407], ["N", 0.8333, 0.6667, 0.4407], ["N", 0.8333, 0.1667, 0.4407], ["Ga", 0.0, 0.5, 0.3967], ["Ga", 0.1667, 0.8333, 0.3967], ["Ga", 0.0, 0.0, 0.3967], ["Ga", 0.1667, 0.3333, 0.3967], ["Ga", 0.3333, 0.6667, 0.3967], ["Ga", 0.3333, 0.1667, 0.3967], ["Ga", 0.5, 0.5, 0.3967], ["Ga", 0.6667, 0.8333, 0.3967], ["Ga", 0.5, 0.0, 0.3967], ["Ga", 0.6667, 0.3333, 0.3967], ["Ga", 0.8333, 0.6667, 0.3967], ["Ga", 0.8333, 0.1667, 0.3967], ["N", 0.1667, 0.6667, 0.3824], ["N", 0.3333, 1.0, 0.3824], ["N", 0.1667, 0.1667, 0.3824], ["N", 0.3333, 0.5, 0.3824], ["N", 0.5, 0.8333, 0.3824], ["N", 0.5, 0.3333, 0.3824], ["N", 0.6667, 0.6667, 0.3824], ["N", 0.8333, 1.0, 0.3824], ["N", 0.6667, 0.1667, 0.3824], ["N", 0.8333, 0.5, 0.3824], ["N", 0.0, 0.8333, 0.3824], ["N", 1.0, 0.3333, 0.3824], ["H", 0.3333, 1.0, 0.3595], ["H", 0.1667, 0.1667, 0.3595], ["H", 0.3333, 0.5, 0.3595], ["H", 0.5, 0.8333, 0.3595], ["H", 0.6667, 0.6667, 0.3595], ["H", 0.6667, 0.1667, 0.3595], ["H", 0.8333, 0.5, 0.3595], ["H", 0.0, 0.8333, 0.3595], ["H", 1.0, 0.3333, 0.3595], ["Ga", 0.0029, 0.4992, 0.9989], ["Ga", 0.1701, 0.8372, 0.9974], ["Ga", 0.0001, 0.0025, 0.0023], ["Ga", 0.1692, 0.3353, 0.9999], ["Ga", 0.3349, 0.6682, 0.9996], ["Ga", 0.3285, 0.1691, 0.9984], ["Ga", 0.5065, 0.5007, 0.0018], ["Ga", 0.6659, 0.8342, 0.0019], ["Ga", 0.4992, 0.0062, 0.0001], ["Ga", 0.6713, 0.3356, 0.9994], ["Ga", 0.837, 0.6674, 0.9989], ["Ga", 0.8322, 0.1644, 0.0014], ["N", 0.1684, 0.6692, 0.013], ["N", 0.3321, 0.0047, 0.0139], ["N", 0.1677, 0.1703, 0.0153], ["N", 0.3372, 0.5022, 0.0143], ["N", 0.4971, 0.8375, 0.0142], ["N", 0.501, 0.3304, 0.0133], ["N", 0.6725, 0.6688, 0.0152], ["N", 0.8321, 0.999, 0.0155], ["N", 0.6672, 0.169, 0.0151], ["N", 0.837, 0.5002, 0.0142], ["N", 0.0035, 0.8355, 0.0134], ["N", 0.001, 0.3325, 0.0141], ["Ga", 0.1668, 0.6675, 0.0574], ["Ga", 0.3328, 0.0006, 0.0576], ["Ga", 0.1676, 0.1677, 0.0586], ["Ga", 0.3336, 0.5003, 0.0582], ["Ga", 0.499, 0.8341, 0.0582], ["Ga", 0.5, 0.3319, 0.0578], ["Ga", 0.6683, 0.6671, 0.0585], ["Ga", 0.8331, 0.9999, 0.0589], ["Ga", 0.6663, 0.1671, 0.0584], ["Ga", 0.8339, 0.4999, 0.0578], ["Ga", 0.0007, 0.833, 0.0576], ["Ga", 0.0003, 0.3335, 0.058], ["N", 0.0, 0.5, 0.0727], ["N", 0.1667, 0.8333, 0.0727], ["N", 0.0, 0.0, 0.0727], ["N", 0.1667, 0.3333, 0.0727], ["N", 0.3333, 0.6667, 0.0727], ["N", 0.3333, 0.1667, 0.0727], ["N", 0.5, 0.5, 0.0727], ["N", 0.6667, 0.8333, 0.0727], ["N", 0.5, 0.0, 0.0727], ["N", 0.6667, 0.3333, 0.0727], ["N", 0.8333, 0.6667, 0.0727], ["N", 0.8333, 0.1667, 0.0727], ["Ga", 0.0, 0.5, 0.1166], ["Ga", 0.1667, 0.8333, 0.1166], ["Ga", 0.0, 0.0, 0.1166], ["Ga", 0.1667, 0.3333, 0.1166], ["Ga", 0.3333, 0.6667, 0.1166], ["Ga", 0.3333, 0.1667, 0.1166], ["Ga", 0.5, 0.5, 0.1166], ["Ga", 0.6667, 0.8333, 0.1166], ["Ga", 0.5, 0.0, 0.1166], ["Ga", 0.6667, 0.3333, 0.1166], ["Ga", 0.8333, 0.6667, 0.1166], ["Ga", 0.8333, 0.1667, 0.1166], ["N", 0.1667, 0.6667, 0.131], ["N", 0.3333, 1.0, 0.131], ["N", 0.1667, 0.1667, 0.131], ["N", 0.3333, 0.5, 0.131], ["N", 0.5, 0.8333, 0.131], ["N", 0.5, 0.3333, 0.131], ["N", 0.6667, 0.6667, 0.131], ["N", 0.8333, 1.0, 0.131], ["N", 0.6667, 0.1667, 0.131], ["N", 0.8333, 0.5, 0.131], ["N", 0.0, 0.8333, 0.131], ["N", 1.0, 0.3333, 0.131], ["Ga", 0.1667, 0.6667, 0.175], ["Ga", 0.3333, 1.0, 0.175], ["Ga", 0.1667, 0.1667, 0.175], ["Ga", 0.3333, 0.5, 0.175], ["Ga", 0.5, 0.8333, 0.175], ["Ga", 0.5, 0.3333, 0.175], ["Ga", 0.6667, 0.6667, 0.175], ["Ga", 0.8333, 1.0, 0.175], ["Ga", 0.6667, 0.1667, 0.175], ["Ga", 0.8333, 0.5, 0.175], ["Ga", 0.0, 0.8333, 0.175], ["Ga", 1.0, 0.3333, 0.175], ["N", 0.0, 0.5, 0.1893], ["N", 0.1667, 0.8333, 0.1893], ["N", 0.0, 0.0, 0.1893], ["N", 0.1667, 0.3333, 0.1893], ["N", 0.3333, 0.6667, 0.1893], ["N", 0.3333, 0.1667, 0.1893], ["N", 0.5, 0.5, 0.1893], ["N", 0.6667, 0.8333, 0.1893], ["N", 0.5, 0.0, 0.1893], ["N", 0.6667, 0.3333, 0.1893], ["N", 0.8333, 0.6667, 0.1893], ["N", 0.8333, 0.1667, 0.1893], ["Ga", 0.0, 0.5, 0.2333], ["Ga", 0.1667, 0.8333, 0.2333], ["Ga", 0.0, 0.0, 0.2333], ["Ga", 0.1667, 0.3333, 0.2333], ["Ga", 0.3333, 0.6667, 0.2333], ["Ga", 0.3333, 0.1667, 0.2333], ["Ga", 0.5, 0.5, 0.2333], ["Ga", 0.6667, 0.8333, 0.2333], ["Ga", 0.5, 0.0, 0.2333], ["Ga", 0.6667, 0.3333, 0.2333], ["Ga", 0.8333, 0.6667, 0.2333], ["Ga", 0.8333, 0.1667, 0.2333], ["N", 0.1667, 0.6667, 0.2476], ["N", 0.3333, 1.0, 0.2476], ["N", 0.1667, 0.1667, 0.2476], ["N", 0.3333, 0.5, 0.2476], ["N", 0.5, 0.8333, 0.2476], ["N", 0.5, 0.3333, 0.2476], ["N", 0.6667, 0.6667, 0.2476], ["N", 0.8333, 1.0, 0.2476], ["N", 0.6667, 0.1667, 0.2476], ["N", 0.8333, 0.5, 0.2476], ["N", 0.0, 0.8333, 0.2476], ["N", 1.0, 0.3333, 0.2476], ["H", 0.3333, 1.0, 0.2705], ["H", 0.1667, 0.1667, 0.2705], ["H", 0.3333, 0.5, 0.2705], ["H", 0.5, 0.8333, 0.2705], ["H", 0.6667, 0.6667, 0.2705], ["H", 0.6667, 0.1667, 0.2705], ["H", 0.8333, 0.5, 0.2705], ["H", 0.0, 0.8333, 0.2705], ["H", 1.0, 0.3333, 0.2705], ["Ta", 0.5361, 0.0264, 0.873], ["O", 0.1711, 0.8095, 0.6693], ["O", 0.7293, 0.1384, 0.8519], ["O", 0.3645, 0.1887, 0.6711], ["O", 0.2522, 0.9274, 0.8317], ["Ta", 0.3902, 0.8232, 0.7639], ["O", 0.1585, 0.0241, 0.7874], ["O", 0.207, 0.8686, 0.9568], ["O", 0.4689, 0.5526, 0.7866], ["Zr", 0.8524, 0.3137, 0.6993], ["O", 0.3226, 0.9098, 0.8913], ["O", 0.45, 0.3145, 0.7878], ["O", 0.0593, 0.7614, 0.7757], ["O", 0.5022, 0.1179, 0.8404], ["Zr", 0.1423, 0.5021, 0.8154], ["O", 0.17, 0.3346, 0.9581], ["O", 0.1888, 0.3483, 0.7995], ["O", 0.1645, 0.0562, 0.9068], ["O", 0.4921, 0.315, 0.7221], ["O", 0.9738, 0.353, 0.8427], ["O", 0.3504, 0.9695, 0.7726], ["O", 0.4625, 0.4882, 0.6706], ["O", 0.6668, 0.3128, 0.6718], ["Zr", 0.997, 0.6728, 0.6982], ["O", 0.5175, 0.1405, 0.906], ["O", 0.1305, 0.6618, 0.837], ["O", 0.3629, 0.5124, 0.9116], ["O", 0.6272, 0.8065, 0.9622], ["Zr", 0.7731, 0.0988, 0.757], ["Ta", 0.3348, 0.8439, 0.6928], ["Zr", 0.1761, 0.9587, 0.7435], ["Zr", 0.1728, 0.5039, 0.9272], ["O", 0.529, 0.5172, 0.848], ["Zr", 0.7433, 0.587, 0.8547], ["O", 0.6968, 0.1984, 0.7878], ["Zr", 0.3765, 0.1162, 0.8087], ["O", 0.5007, 0.0513, 0.9591], ["O", 0.1913, 0.129, 0.7268], ["Ta", 0.3837, 0.4144, 0.8167], ["O", 0.0851, 0.3125, 0.9065], ["Ta", 0.1066, 0.1611, 0.933], ["O", 0.4804, 0.0039, 0.6704], ["Ta", 0.9007, 0.5733, 0.7737], ["O", 0.2916, 0.1671, 0.9563], ["O", 0.5681, 0.9082, 0.7756], ["Ta", 0.6785, 0.1702, 0.9355], ["O", 0.6416, 0.6571, 0.7239], ["Ta", 0.0704, 0.8281, 0.8176], ["O", 0.6551, 0.1739, 0.7215], ["Zr", 0.3199, 0.027, 0.9312], ["Zr", 0.9611, 0.9395, 0.8748], ["O", 0.0546, 0.6178, 0.9076], ["O", 0.2655, 0.6366, 0.8877], ["O", 0.9842, 0.8277, 0.7231], ["O", 0.7195, 0.528, 0.7703], ["Ta", 0.7875, 0.2881, 0.8226], ["Zr", 0.4497, 0.6434, 0.8738], ["O", 0.8887, 0.6502, 0.8173], ["Zr", 0.0659, 0.1358, 0.8109], ["O", 0.6846, 0.0499, 0.9028], ["O", 0.9827, 0.5018, 0.6735], ["Ta", 0.1702, 0.7375, 0.877], ["Zr", 0.8303, 0.858, 0.701], ["O", 0.839, 0.1826, 0.6702], ["O", 0.3604, 0.0144, 0.7156], ["O", 0.8516, 0.681, 0.673], ["O", 0.8569, 0.6484, 0.9589], ["O", 0.3378, 0.6406, 0.9573], ["O", 0.5341, 0.5092, 0.9606], ["O", 0.3677, 0.4712, 0.7255], ["O", 0.307, 0.5222, 0.8394], ["O", 0.9041, 0.1163, 0.7898], ["O", 0.6017, 0.7176, 0.9046], ["O", 0.9293, 0.054, 0.9079], ["O", 0.1662, 0.317, 0.6715], ["O", 0.435, 0.7901, 0.7228], ["O", 0.2859, 0.217, 0.8315], ["O", 0.2717, 0.6616, 0.785], ["O", 0.3496, 0.6979, 0.6703], ["O", 0.9645, 0.9803, 0.6713], ["Zr", 0.8968, 0.1984, 0.8836], ["O", 0.0345, 0.7978, 0.8671], ["O", 0.7014, 0.3401, 0.9571], ["Zr", 0.4879, 0.6435, 0.6976], ["O", 0.9414, 0.446, 0.7929], ["O", 0.9841, 0.9306, 0.8273], ["O", 0.9123, 0.5292, 0.7322], ["Ta", 0.5113, 0.6431, 0.941], ["Zr", 0.8608, 0.5157, 0.9313], ["O", 0.7825, 0.7818, 0.8638], ["O", 0.7923, 0.1401, 0.9611], ["O", 0.7882, 0.964, 0.7298], ["Zr", 0.5327, 0.4821, 0.7525], ["O", 0.4941, 0.8455, 0.8623], ["O", 0.8307, 0.3161, 0.9102], ["O", 0.6531, 0.7986, 0.6722], ["O", 0.021, 0.4938, 0.9576], ["O", 0.9936, 0.1241, 0.8537], ["Ta", 0.5182, 0.1887, 0.6988], ["O", 0.919, 0.265, 0.7348], ["Zr", 0.2884, 0.2936, 0.6987], ["O", 0.7714, 0.5399, 0.8943], ["O", 0.003, 0.038, 0.962], ["O", 0.7182, 0.3963, 0.8355], ["O", 0.1929, 0.7686, 0.7248]]}, "definitions": "The barrier for holes is the channel's valence edge less the insulator's, and that for electrons is the insulator's conduction edge less the channel's. By our own rule, the glass's valence edge passes over one filled level for every 20 anions, which in oxides usually puts it 0.2 to 0.7 eV under the highest, and with nitrogen can put it further. Its conduction edge passes over up to as many empty levels that are spread over fewer than ten atoms.", "run_times": ["r²SCAN and HSE06 on the channel's crystal (4 atoms): 11 s on 16 vCPUs (Intel Xeon).", "melt, quench and vibrations of the glass with PET-MAD, 6 runs (96 atoms): 2,016 to 2,925 s each on 4 vCPUs (AMD EPYC).", "r²SCAN relaxation of the glass in the DFT code, 6 runs (96 atoms): 234 to 653 s each on 16 vCPUs (AMD EPYC, Intel Xeon).", "levels of the glass in the DFT code, once with HSE06 and twice with dielectric-dependent PBE0, 6 runs (96 atoms): 194 to 673 s each on 16 vCPUs (AMD EPYC, Intel Xeon).", "melt and quench of the insulator on the channel with PET-MAD, 10 runs (273 atoms): 609 to 1,527 s each on 16 vCPUs (AMD EPYC, Intel Xeon).", "r²SCAN relaxation of the stack in the DFT code, 10 runs (363 atoms): 343 to 1,102 s each on 16 vCPUs (AMD EPYC, Intel Xeon)."]}